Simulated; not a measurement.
{"formula": "AgVF6", "space_group": "P4_2/mcm", "property": "dielectric response", "method": {"name": "r²SCAN perturbation theory, at 0 K", "program": "dft"}, "notes": ["In our tests on crystals that have gaps under 1.5 eV and no Pb or Bi, the electronic permittivity was up to 40% off.", "The indices and the reflectance, at normal incidence, hold well below the gap and above the vibrations, and the polarisability is by Clausius and Mossotti's relation. A single permittivity is a mean over directions, and the single index and the reflectance follow from the mean electronic permittivity. The principal indices are listed lowest first, and the birefringence is their spread.", "Tensors have x along a and y in the plane of a and b, and a Born tensor is that of the atom at its site's listed position, with a row for each direction of the field. An element's sites are numbered in the structure's order.", "The listed frequencies are harmonic, at Γ and transverse, with each degenerate set given once, and a negative one is imaginary. Stability away from Γ wasn't calculated.", "The remaining notes are on the crystal's structure and ground state.", "r²SCAN puts Cu's and Ag's filled d levels too high, so such a compound's gap is typically 1 to 2 eV too narrow, and can close."], "caution": "Some of these results are doubtful; see the notes after them.", "values": {"static_permittivity": null, "electronic_permittivity": 4.02, "ionic_permittivity": null, "refractive_index": 2.0, "principal_refractive_indices": [1.984, 2.014, 2.014], "birefringence": 0.03, "reflectance_below_the_gap": 0.112, "electronic_polarisability_Å3_per_formula_unit": 12.5, "static_permittivity_tensor": null, "electronic_permittivity_tensor": [[4.06, 0, 0], [0, 4.06, 0], [0, 0, 3.94]], "born_charges_e": [{"site": "Ag", "mean": 1.28, "tensor": [[1.31, 0, 0], [0, 1.31, 0], [0, 0, 1.24]]}, {"site": "V", "mean": 5.54, "tensor": [[5.6, -0.38, 0], [-0.38, 5.6, 0], [0, 0, 5.42]]}, {"site": "F1", "mean": -1.11, "tensor": [[-1.35, -0.81, 0], [-0.81, -1.35, 0], [0, 0, -0.63]]}, {"site": "F2", "mean": -1.15, "tensor": [[-1.05, -0.56, -0.6], [-0.56, -1.05, -0.6], [-0.69, -0.69, -1.35]]}], "infrared_active_frequencies_cm-1": [22, 55, 129, 178, 210, 283, 299, 305, 598, 612, 631], "permittivity_that_each_adds": null, "other_optical_frequencies_cm-1": [-32, 58, 61, 75, 79, 110, 131, 147, 165, 209, 306, 315, 322, 328, 331, 344, 514, 518, 532, 643, 648, 718], "highest_polar_longitudinal_frequency_cm-1": 729}, "structure": {"cell": {"a": 4.79, "c": 9.139}, "sites": [["Ag", "2b", 0, 0, 0.25], ["V", "2c", 0.5, 0.5, 0], ["F", "4i", 0.236, 0.236, 0], ["F", "8o", 0.3128, 0.3128, 0.3624]], "relaxed_in": "r²SCAN", "starting_structure": "a guess, made by putting other elements into another crystal's structure, and relaxing or resizing it with learned potentials"}, "ground_state": {"method": "r²SCAN", "program": "dft", "energy_above_hull_meV_per_atom": 7, "magnetic_order": "none"}, "notes_on_the_results": {"notes": ["The least direct gap is only 1.33 eV in r²SCAN, whose gaps are usually too narrow, so the electronic permittivity and the figures that grow with it may be too large. In our tests r²SCAN's ε∞ was 7% above measurement in GaAs, but 29% in Cu₂O, whose band edge has d states.", "The static permittivity is too unsure to count as a result. A vibration at Γ is imaginary, at 32i cm⁻¹, so in r²SCAN the crystal would distort, unless zero-point motion or heat holds it. The ions' response holds only at a minimum. Moving the atoms along the vibration at 32i cm⁻¹ would lower the space group to P4_2/m. As calculated, the static permittivity would be 23.3 in the plane of a and b and 12.4 along c, with a mean of 19.7.", "The lowest optical vibration's kinetic energy is 100% F, and the highest one's 56% F and 44% V.", "By site, the lowest vibration's kinetic energy is 56% F2 and 44% F1.", "The structure's symmetry forbids piezoelectricity.", "The remaining notes are on the crystal's structure and ground state.", "The crystal lies 7 meV per atom above another structure of this formula, one from Alexandria in space group R-3."], "on_the_method": {"known_error": "In our tests against measurements, in r²SCAN, electronic permittivities under 5, in transition metals' compounds, were typically 10% off (4 crystals)."}}, "run_times": {"this_property": ["r²SCAN DFPT Γ-point phonons, permittivity and Born charges with their ground state (16 atoms, 100 k-points, further k-points of its own for the field's response): 50 s on 16 vCPUs (Intel Xeon)."]}}